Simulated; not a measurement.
{"formula": "LiAl3", "space_group": "Pm-3m", "property": "relaxed structure and ground state", "method": {"name": "MS2", "program": "VASP 6.6.1", "in_general": "The crystal is relaxed with density functional theory in VASP, a plane-wave PAW code, using MS2, a meta-GGA functional, with spin. DFT starts from a learned potential's guess (PET-MAD or PET-OMat) where that lies near the starting structure, and from the starting structure too where the guess goes far. A few collinear magnetic orders are tried wherever a moment survives, and the relaxation keeps the starting symmetry unless such an order lowers it. All this is at 0 K, for perfectly ordered crystals, without zero-point energy, spin–orbit coupling, a Hubbard U or long-range dispersion forces. VASP gives the energies, forces and stresses, and our own optimiser moves the atoms and the cell, with the stress corrected for the finite cutoff. In our tests, runs on one structure settled in states up to 0.17 eV per atom apart, and volumes were up to 8% too small."}, "values": {"volume_Å3_per_atom": 15.87, "density_g_per_cm3": 2.3, "formation_energy_eV_per_atom": -0.099, "band_gap_eV": 0.0, "magnetic_order": "none"}, "structure": {"cell": {"a": 3.989}, "sites": [["Li", "1a", 0, 0, 0], ["Al", "3c", 0, 0.5, 0.5]], "relaxed_in": "MS2", "starting_structure": "a calculated one from the Materials Project", "before_relaxation": {"space_group": "Pm-3m", "cell": {"a": 3.996}, "sites": [["Li", "1a", 0, 0, 0], ["Al", "3c", 0, 0.5, 0.5]]}}, "notes_on_the_results": {"notes": ["Relaxed LiAl₃: space group Pm-3m, 4 atoms in the primitive cell, 15.87 Å³ per atom, 2.30 g/cm³", "Neighbours: Li has 12 Al at 2.82 Å [cuboctahedron]. Al has 4 Li at 2.82 Å and 8 Al at 2.82 Å [cuboctahedron]. The shortest Li–Li distance is 3.99 Å.", "Formation energy: −0.099 eV per atom, from bcc Li (space group Im-3m) and fcc Al (space group Fm-3m).", "Magnetism: no moments survive from a start with parallel spins.", "Band gap (MS2): none, so it is a metal. The density of states at the Fermi level, averaged over about 0.1 eV, is 0.30 per eV per atom."]}, "run_times": {"this_calculation": ["VASP, MS2 single point (4 atoms, 5×5×5 k-mesh, spin-polarised, light settings): 27 s on 4 vCPUs (Intel Xeon).", "The learned potential PET-OMat, finite-difference Hessian to precondition DFT's relaxation, 2 runs (4 atoms): 12 s each on 4 vCPUs (AMD EPYC).", "VASP, MS2 relaxation, 2 runs (4 atoms, 3 steps): 75 s (500 k-points) and 1.8 min (13×13×13 k-mesh) on 4 vCPUs (AMD EPYC).", "VASP, MS2 single point with band energies (4 atoms, 686 k-points, bands at 100 k-points): 70 s on 4 vCPUs (AMD EPYC).", "Together these used 20 vCPU-minutes."]}}